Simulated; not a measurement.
{"formula": "La2CoNi", "space_group": "P2_1/m", "property": "Bader charges", "method": {"name": "r²SCAN, with Bader's analysis of the density", "program": "our DFT code", "known_error": "In our tests on over 100 crystals, our DFT code's and VASP's mean charges of an element differed by 0.01 e in the median, and by about 0.3 e at most, in perchlorates, where our DFT code's match a calculation with all the electrons."}, "notes": ["A Bader charge is not an oxidation state: in a salt it's usually smaller, and in an alloy it also counts how the atoms share the space.", "Our own script averages the atoms' charges, and gives any maximum of the density on a bond between two like atoms of a non-metal or metalloid to those atoms.", "Electrons between the atoms, as in an electride, count as an atom's unless the density has a maximum there.", "The remaining notes are on the crystal's structure and ground state.", "r²SCAN puts the magnetic metals Cr, Fe and Co too low in energy beside many of their compounds, so one that has been made can seem unstable, most of all where that element is among its competing phases."], "caution": "The crystal's structure or ground state is in some doubt; see the notes after the results.", "values": {"mean_charges_e": {"La": 1.09, "Co": -1.02, "Ni": -1.15}, "mean_basin_volumes_Å3": {"La": 25.9, "Co": 21.6, "Ni": 21.5}}, "structure": {"cell": {"a": 6.444, "b": 3.897, "c": 7.958, "beta": 108.01}, "sites": [["La", "2e", 0.2297, 0.25, 0.4304], ["La", "2e", 0.2293, 0.25, 0.9322], ["Co", "2e", 0.6078, 0.25, 0.7772], ["Ni", "2e", 0.6227, 0.25, 0.2818]], "relaxed_in": "r²SCAN", "starting_structure": "a calculated one from the Alexandria database"}, "ground_state": {"method": "r²SCAN", "program": "our DFT code", "energy_above_hull_meV_per_atom": 93, "magnetic_order": "antiferromagnetic"}, "notes_on_the_results": {"notes": ["The remaining notes are on the crystal's structure and ground state.", "Only some starts reach its moments, and DFT often gives such a metal moments that the real one lacks, so this one's may not be real."]}, "run_times": {"this_property": ["Our DFT code, r²SCAN single point with Bader charges (16 atoms, 240 k-points, spin-polarised): 65 s on 16 vCPUs (AMD EPYC)."]}}